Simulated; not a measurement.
{"formula": "Ta4FeSi3", "space_group": "I4/mcm", "property": "plasma frequency and Fermi velocity", "method": {"name": "r²SCAN", "program": "The DFT code and BoltzTraP2 26.3.1", "known_error": "In our tests on 28 metals, its plasma frequencies missed the measured ones by 13% in the median and were mostly too high, most of all in the magnets Fe and FeSn, at 1.7 and 2.6 times the measured."}, "notes": ["BoltzTraP2 interpolated the bands from 560 irreducible k-points. The sums over the Fermi surface are at 300 K, without spin–orbit coupling. The plasma frequency is Drude's, unscreened. All electrons are taken to have one mean free path λ, which isn't calculated. Correlations that make electrons heavier are left out.", "These are the figures of the magnetic order that is given, and can change much with that order.", "The remaining notes are on the crystal's structure and ground state.", "r²SCAN puts the magnetic metals Cr, Fe and Co too low in energy beside many of their compounds, so one that has been made can seem unstable, most of all where that element is among its competing phases.", "r²SCAN can give a metal moments that are too large, or that the real one lacks, and can choose the wrong order."], "structure": {"cell": {"a": 9.891, "c": 4.882}, "sites": [["Ta", "16k", 0.0821, 0.2169, 0], ["Fe", "4b", 0, 0.5, 0.25], ["Si", "4a", 0, 0, 0.25], ["Si", "8h", 0.1535, 0.6535, 0]], "relaxed_in": "r²SCAN", "starting_structure": "a calculated one from the Alexandria database"}, "values": {"plasma_frequency_eV": 2.15, "rms_fermi_velocity_1e5_m_per_s": 2.87, "resistivity_times_mean_free_path_1e-16_ohm_m2": 33.4, "lowest_plasma_frequency_eV": 1.87, "highest_plasma_frequency_eV": 2.62, "resistivity_times_mean_free_path_along_best_axis_1e-16_ohm_m2": 23.3, "resistivity_times_mean_free_path_along_worst_axis_1e-16_ohm_m2": 42.8, "spin_polarisation_of_current_percent": 7}, "ground_state": {"method": "r²SCAN", "program": "dft", "energy_above_hull_meV_per_atom": 55, "magnetic_order": "ferromagnetic"}, "notes_on_the_results": {"notes": ["The plasma frequency is 1.87 eV in the ab plane and 2.62 along c, with a root mean square of 2.15.", "The resistivity times λ is 42.8 × 10⁻¹⁶ Ω m² in the ab plane and 23.3 along c, with a harmonic mean of 33.4.", "The mean plasma frequency is 1.58 eV for the majority spin and 1.46 eV for the minority spin, which add in squares. In these sums the two spins have 0.12 and 0.20 states per eV and atom, with root-mean-square velocities of 3.38 and 2.50 × 10⁵ m/s. With one relaxation time, the current's spin polarisation is 7%, in favour of the majority spin."]}, "run_times": {"this_property": ["r²SCAN single point with band energies, 8 runs (16 atoms, 384 k-points, spin-polarised): from 16 s (bands at 110 k-points) to 72 s (bands at 320 k-points) on 16 vCPUs, summing to 5.2 min.", "BoltzTraP2, band interpolation and Boltzmann transport, 4 runs (16 atoms, 18 bands): from 4 s (42 irreducible k-points) to 8 s (560 irreducible k-points) on 4 vCPUs (AMD EPYC), summing to 22 s.", "Together these used 85 vCPU-minutes."]}}